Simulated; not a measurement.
{"formula": "KPu(PO4)2", "space_group": "C2/m", "property": "band gap", "method": {"name": "HSE06, without phonons or spin–orbit coupling", "program": "dft", "known_error": "We have no test on such magnets, and in our tests on four magnetic dioxides of actinides HSE06 missed the measured gap by 0.3 eV on average."}, "notes": ["The least direct gap is taken within one spin.", "Spin–orbit coupling, which is left out, splits a partly filled f shell, and may change this gap markedly.", "Coordinates of k are in the reciprocal axes of the conventional cell.", "The remaining notes are on the crystal's structure and ground state.", "A partly filled 5f shell has several states in r²SCAN, and a calculation can end in one that is up to 0.1 eV per atom above the lowest, with another gap and another ranking of the magnetic orders.", "r²SCAN puts the filled 5f levels of plutonium too high and the empty ones too low, so the real gap may be much wider than r²SCAN's, as it was by 1.5 to 2 eV in our tests of three dioxides.", "r²SCAN can choose the wrong magnetic order, or give one to a crystal that really has none."], "caution": "The crystal's structure or ground state is in some doubt; see the notes after the results.", "values": {"band_gap_eV": 2.14, "gap_type": "indirect", "valence_top_at": "Γ", "conduction_bottom_at": "zone-boundary point k = (0.5, 0.5, 0)", "least_direct_gap_eV": 2.19, "least_direct_gap_at": "zone-boundary point k = (1, 0, 0)", "band_gap_with_spin_orbit_eV": null}, "structure": {"cell": {"a": 8.535, "b": 5.497, "c": 8.155, "beta": 93.28}, "sites": [["K", "2a", 0, 0, 0], ["Pu", "2c", 0, 0, 0.5], ["P", "4i", 0.3663, 0, 0.7141], ["O", "4i", 0.2434, 0, 0.5634], ["O", "4i", 0.2998, 0, 0.8773], ["O", "8j", 0.029, 0.2716, 0.3136]], "relaxed_in": "r²SCAN", "starting_structure": "a calculated one from the Alexandria database"}, "ground_state": {"method": "r²SCAN", "program": "dft", "energy_above_hull_meV_per_atom": 59, "band_gap_eV": 1.0, "band_gap_with_spin_orbit_eV": 1.01, "magnetic_order": "ferromagnetic", "kind_of_order_is_decided_in_this_method": false}, "notes_on_the_results": {"notes": ["Both edges belong to the majority spin.", "HSE06 with spin–orbit coupling isn't set up here for magnets. The change that the coupling makes in r²SCAN would leave a gap of 2.15 eV, but what it does to this partly filled shell there needn't hold in HSE06.", "The remaining notes are on the crystal's structure and ground state.", "The ground state's moments on plutonium are the spins alone, without the orbital moments that spin–orbit coupling brings. The real moments on plutonium, and their order, may be quite different, or they may vanish.", "The magnetic order is undecided, since an order that lay near or below parallel spins in rougher runs has no final run on this structure.", "A distortion to a lower symmetry shifts atoms by up to 0.06 Å, which is averaged out in the structure that is given."]}, "run_times": {"this_property": ["HSE06 single point with band energies, 2 runs (12 atoms, 48 k-points, bands at 8 k-points, spin-polarised): 11 min each on 16 vCPUs (Intel Xeon).", "PBEsol+U single point, 2 runs (12 atoms, 18 k-points, spin-polarised): 18 to 84 s each on 4 vCPUs (Intel Xeon).", "PBEsol+U search for the lowest filling of the orbitals (12 atoms, 18 k-points, spin-polarised, light settings): 65 s on 4 vCPUs (Intel Xeon).", "Together these used 6.1 vCPU-hours."]}}